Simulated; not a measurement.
{"formula": "GeS2", "space_group": "Fdd2", "property": "relaxed structure and ground state", "method": {"name": "r²SCAN+rVV10", "program": "dft", "in_general": "The crystal is relaxed with density functional theory in a plane-wave PAW code, using r²SCAN+rVV10, with spin. That is r²SCAN, a meta-GGA functional, with the nonlocal rVV10 term for dispersion forces. DFT starts from a learned potential's guess (PET-MAD or PET-OMat) where that lies near the starting structure, and from the starting structure too where the guess goes far. A few collinear magnetic orders are tried wherever a moment survives, and the relaxation keeps the starting symmetry unless such an order lowers it. All this is at 0 K, for perfectly ordered crystals, without zero-point energy, spin–orbit coupling or a Hubbard U."}, "values": {"volume_Å3_per_atom": 25.34, "density_g_per_cm3": 2.99, "formation_energy_eV_per_atom": -0.393, "cohesive_energy_eV_per_atom": 3.8, "band_gap_eV": 2.72, "least_direct_gap_eV": 2.83, "magnetic_order": "none"}, "structure": {"cell": {"a": 11.761, "b": 22.524, "c": 6.886}, "sites": [["Ge", "8a", 0, 0, 0], ["Ge", "16b", 0.1242, 0.1124, 0.2664], ["S", "16b", 0.0498, 0.4258, 0.3033], ["S", "16b", 0.0596, 0.3716, 0.8174], ["S", "16b", 0.0908, 0.2712, 0.4115]], "relaxed_in": "r²SCAN+rVV10", "starting_structure": "a calculated one from the Materials Project", "before_relaxation": {"space_group": "Fdd2", "cell": {"a": 11.668, "b": 22.674, "c": 7.262}, "sites": [["Ge", "8a", 0, 0, 0], ["Ge", "16b", 0.1211, 0.1128, 0.2565], ["S", "16b", 0.0483, 0.4265, 0.3112], ["S", "16b", 0.0655, 0.3714, 0.795], ["S", "16b", 0.0912, 0.2724, 0.4061]]}}, "notes_on_the_results": {"notes": ["Relaxed GeS₂: space group Fdd2, 18 atoms in the primitive cell, 25.34 Å³ per atom, 2.99 g/cm³", "Neighbours: Ge1 has 4 S at 2.23 Å [GeS₄ tetrahedron, angles 104 to 120°]. Ge2 has 4 S (3 at 2.22 and 1 at 2.23 Å) [GeS₄ tetrahedron, angles 100 to 114°]. S1 has 2 Ge at 2.23 Å (101° apart). S2 has 2 Ge at 2.22 Å (102° apart). S3 has 2 Ge at 2.22 and 2.23 Å (102° apart). The shortest Ge–Ge distance is 3.44 Å.", "Formation energy: −0.393 eV per atom, from Ge (space group Fd-3m) and orthorhombic S₈ (space group Fddd).", "Magnetism: no moments survive from a start with parallel spins.", "Band gap (r²SCAN+rVV10): 2.72 eV, indirect, from a point near k = (1, 1, 0.22) to a point near k = (0, 0.5, 0.17). The least direct gap is 2.83 eV, at a point near k = (0, 0.25, 0.2). Here k is in the reciprocal axes of the conventional cell."]}, "run_times": {"this_calculation": ["The learned potential PET-MAD, first guess at the structure, which DFT may not use (18 atoms): 12 s on 4 vCPUs (AMD EPYC).", "r²SCAN+rVV10 single point, 2 runs (18 atoms): 33 s (96 k-points) and 39 s (20 k-points, spin-polarised) on 4 vCPUs.", "r²SCAN+rVV10 relaxation (18 atoms, 20 k-points, 7 steps): 49 s on 4 vCPUs (Intel Xeon 6975P-C).", "r²SCAN+rVV10 single point with band energies, 2 runs (18 atoms, 20 k-points): 29 s (bands at 37 k-points) and 52 s (bands at 55 k-points) on 4 vCPUs (Intel Xeon 6975P-C).", "r²SCAN+rVV10 single point with band energies (18 atoms, 20 k-points, bands at 20 k-points): 7 s on 16 vCPUs (AMD EPYC).", "Together these used 16 vCPU-minutes."]}}